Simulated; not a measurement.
{"material": "amorphous SiO₂/largely crystalline HfO₂ with an oxide layer of 50% Hg and 50% La", "family": "dipole layers between amorphous silica and largely crystalline hafnia", "design": {"dopant": "La", "codopant": "Hg", "share": 50}, "added_cations_1e14_per_cm2": {"Hg": 3.63, "La": 3.63}, "method": "Learned potentials made this structure. NEP89 quenched the two films, and PET-MAD relaxed them, and then, with every mass set to 25 u, melted the middle of the stack at 5000 K, held it at 3200 K for 4.5 ps, cooled it to 1400 K in 9 ps and then to 100 K, and relaxed it. r²SCAN at 500 eV (PAW, Γ point, dipole correction) then relaxed it for up to 12 steps, towards 0.12 eV/Å. Atoms tagged 0 stayed where the potentials put them, and those tagged 2 moved as one body. The undoped stacks' and crystalline oxides' values were calculated beforehand in the DFT code, with the same PAW files. A threshold shift is the vacuum step of a blank, which is the same stack with a layer of HfO₂, less this stack's.", "check_against_measurements": "This method missed its check: for six elements, differences between mean shifts were 0.32 V off, where 0.25 was allowed and predicting no change gives 0.44. That supports a large change's direction, and not its size. The other quantities are unchecked. No measured shift was compared for Hg.", "limits": "There is no silicon channel, gate metal or fixed charge, and the layer was put at the interface by hand. The potentials have no explicit long-range electrostatics. PET-MAD's energies favour large dipoles more than r²SCAN's do, so it probably exaggerates differences between layers. The slab's free faces can set its gap. The melt's height is fixed by an assumed volume for each oxide, which the added thickness mostly repeats.", "note": "This is one small glass. Its step scatters from glass to glass by 0.6 to 1.2 V, depending on the layer, so only the mean of many is a prediction. A state's shares are as the DFT code divides it among the atoms, and another division would give other shares.", "zero_of_the_shifts": "The blank only adds HfO₂ to HfO₂, which should shift nothing, yet its vacuum step lies 0.26 ± 0.05 V from that of the stack with no layer, for an unknown cause. So the zero of these shifts is unsure by about that much, and those from the blank were mostly more negative than the measured ones.", "r2SCAN": {"vacuum_step_hafnia_less_silica_eV": -1.605, "slab_gap_eV": 2.819, "highest_filled_state_shares": {"O": 0.78, "Si": 0.03, "Hf": 0.0, "La": 0.0, "Hg": 0.19}, "lowest_empty_state_shares": {"O": 0.5, "Si": 0.02, "Hf": 0.03, "La": 0.08, "Hg": 0.37}, "threshold_shift_V": -0.249, "largest_force_left_eV_per_angstrom": 0.084, "dopants": {"Hg": {"effective_coordination_number": 3.07, "oxygen_bond_angstrom": 2.116, "share_of_its_oxygens_on_Si": 0.58, "share_of_its_oxygens_on_Hf": 0.33}, "La": {"effective_coordination_number": 5.33, "oxygen_bond_angstrom": 2.426, "share_of_its_oxygens_on_Si": 0.53, "share_of_its_oxygens_on_Hf": 0.53}}, "Si_O_Si_bridges": 42, "oxygens_on_one_Si": 12, "O_O_bonds": 0}, "structure_from_the_learned_potentials": {"cell_angstrom": [10.5, 10.5, 29.0], "elements": "O O O O O O O O O O Si O O Si O Si O Si Si Si O O Si O Si Si O O O O O O O O O Si Si Si Si O O O O Si Si Si Si O O O O O O Si O Si Si Si O Si Si O O O Si O O O O O O O Hf O O Hf O O O Hf Hf O Hf O Hf Hf Hf Hf O Hf O O Hf O O O Hf Hf Hf O O O O O O O O O O O O Hf Hf O Hf Hf O O O Hf O O Hf O O O O O Hf O O O O O O Hf O O Hf O O O O Hf La O Hg Hg O O O La O O O O La O Hg O La Hg", "tags": "000000101001100110010111001110000001011111110011010100101011101010111111111211222211112211212122112222211112221211221211111121212122122122112222111111111111111111", "positions_angstrom": [[5.554, 1.892, 6.106], [6.562, 4.452, 5.598], [10.26, 9.547, 7.544], [0.335, 1.472, 8.662], [4.855, 10.169, 7.471], [3.696, 0.195, 5.13], [8.962, 1.991, 11.29], [0.95, 10.071, 5.217], [3.198, 4.64, 11.905], [6.982, 8.707, 7.572], [5.445, 3.518, 6.4], [2.737, 3.359, 14.315], [3.306, 10.367, 11.493], [2.313, 3.588, 6.034], [0.058, 5.784, 7.809], [5.36, 7.178, 9.804], [0.806, 9.614, 9.79], [0.138, 5.9, 6.195], [1.889, 1.726, 8.266], [2.239, 3.637, 12.778], [4.656, 7.613, 8.376], [0.783, 4.407, 12.692], [10.373, 4.818, 11.406], [7.74, 3.698, 9.705], [2.177, 0.62, 5.59], [10.296, 10.442, 8.872], [6.798, 3.133, 12.237], [1.112, 8.327, 16.5], [6.743, 0.673, 11.285], [8.821, 9.131, 5.513], [3.919, 3.954, 5.942], [5.776, 3.847, 7.99], [0.394, 7.495, 5.845], [2.238, 0.575, 7.198], [6.264, 9.827, 5.33], [5.92, 1.754, 12.204], [7.304, 8.705, 5.958], [3.191, 1.403, 11.088], [0.668, 5.543, 9.303], [7.024, 9.298, 14.072], [8.802, 0.025, 9.577], [6.314, 5.874, 9.778], [4.599, 2.148, 11.397], [2.957, 6.024, 11.078], [7.601, 5.665, 6.04], [6.919, 4.729, 8.794], [8.341, 0.497, 11.048], [4.343, 6.814, 10.969], [7.612, 5.646, 7.663], [10.394, 6.274, 10.598], [9.173, 5.46, 5.594], [8.891, 0.425, 14.787], [2.057, 3.175, 7.581], [10.387, 9.056, 6.001], [9.679, 8.545, 14.211], [5.102, 0.3, 5.986], [2.934, 2.238, 15.543], [5.566, 8.991, 8.336], [2.257, 5.857, 9.601], [8.591, 9.657, 13.797], [8.065, 3.338, 11.253], [7.103, 7.134, 5.503], [4.049, 7.739, 13.767], [1.957, 2.213, 5.168], [2.45, 7.524, 13.515], [1.336, 4.87, 5.684], [2.802, 0.738, 14.954], [6.45, 1.725, 18.211], [2.098, 2.212, 12.02], [0.376, 4.059, 10.01], [2.863, 1.643, 9.531], [8.89, 10.004, 12.213], [4.809, 3.13, 18.356], [4.315, 2.436, 16.425], [8.167, 9.776, 19.917], [1.188, 7.323, 22.338], [8.201, 4.502, 19.913], [9.889, 4.309, 17.982], [8.188, 5.957, 23.814], [9.938, 4.658, 23.442], [4.691, 2.074, 22.341], [4.691, 5.954, 23.81], [9.91, 5.663, 19.722], [8.878, 4.553, 11.913], [1.017, 3.106, 18.353], [8.17, 8.286, 18.405], [6.436, 9.907, 23.44], [6.441, 4.661, 23.441], [8.227, 7.042, 20.176], [6.454, 0.379, 19.724], [6.437, 8.434, 22.048], [1.11, 4.509, 19.914], [1.187, 2.072, 22.342], [1.162, 7.025, 20.207], [1.187, 8.763, 23.863], [8.186, 0.705, 23.817], [4.728, 8.31, 18.537], [9.902, 0.381, 19.723], [9.936, 9.908, 23.441], [2.939, 3.184, 22.056], [9.938, 3.184, 22.054], [8.185, 8.764, 23.86], [4.692, 3.514, 23.867], [1.401, 1.789, 19.93], [1.136, 9.758, 20.087], [4.668, 7.025, 20.212], [4.479, 1.793, 19.929], [4.685, 0.705, 23.812], [9.938, 8.434, 22.051], [2.938, 8.435, 22.05], [1.811, 6.387, 14.515], [8.188, 7.322, 22.335], [2.928, 5.524, 19.776], [9.973, 9.572, 18.143], [4.687, 7.322, 22.336], [2.939, 4.658, 23.443], [9.877, 1.772, 18.269], [1.189, 5.953, 23.811], [6.418, 9.612, 18.059], [6.456, 5.649, 19.743], [6.434, 7.051, 18.339], [6.453, 4.286, 18.077], [1.164, 8.337, 18.567], [5.671, 1.258, 13.728], [8.189, 3.515, 23.867], [8.151, 1.808, 20.177], [9.936, 5.905, 21.855], [8.117, 8.009, 16.427], [8.188, 2.072, 22.342], [4.747, 9.754, 20.053], [1.188, 3.512, 23.87], [2.931, 0.656, 21.856], [4.728, 4.51, 19.935], [2.938, 5.907, 21.856], [9.934, 0.656, 21.857], [2.935, 0.284, 19.843], [4.688, 8.762, 23.864], [6.435, 0.656, 21.856], [8.183, 3.031, 18.444], [7.978, 2.514, 16.366], [1.185, 0.704, 23.815], [6.44, 5.906, 21.853], [6.441, 3.185, 22.053], [2.937, 9.91, 23.441], [6.69, 0.69, 15.864], [1.716, 8.983, 13.676], [4.183, 9.996, 13.495], [7.972, 4.098, 15.218], [4.749, 8.102, 16.512], [2.068, 7.001, 12.022], [9.953, 7.006, 18.205], [6.314, 7.363, 15.017], [1.618, 2.292, 16.554], [2.921, 9.56, 18.254], [2.92, 6.939, 18.332], [8.032, 5.897, 14.461], [9.98, 6.793, 15.627], [5.988, 8.721, 9.935], [1.036, 9.416, 11.743], [2.926, 4.003, 18.237], [0.665, 10.33, 15.581], [3.062, 6.808, 16.131]]}, "structure_after_r2SCAN": {"cell_angstrom": [10.5, 10.5, 29.0], "elements": "O O O O O O O O O O Si O O Si O Si O Si Si Si O O Si O Si Si O O O O O O O O O Si Si Si Si O O O O Si Si Si Si O O O O O O Si O Si Si Si O Si Si O O O Si O O O O O O O Hf O O Hf O O O Hf Hf O Hf O Hf Hf Hf Hf O Hf O O Hf O O O Hf Hf Hf O O O O O O O O O O O O Hf Hf O Hf Hf O O O Hf O O Hf O O O O O Hf O O O O O O Hf O O Hf O O O O Hf La O Hg Hg O O O La O O O O La O Hg O La Hg", "tags": "000000101001100110010111001110000001011111110011010100101011101010111111111211222211112211212122112222211112221211221211111121212122122122112222111111111111111111", "positions_angstrom": [[5.554, 1.892, 6.106], [6.562, 4.452, 5.598], [10.26, 9.547, 7.544], [0.335, 1.472, 8.662], [4.855, 10.169, 7.471], [3.696, 0.195, 5.13], [8.943, 2.037, 11.315], [0.95, 10.071, 5.217], [3.151, 4.762, 11.946], [6.982, 8.707, 7.572], [5.445, 3.518, 6.4], [2.648, 3.494, 14.323], [3.25, 10.482, 11.528], [2.313, 3.588, 6.034], [0.058, 5.784, 7.809], [5.361, 7.187, 9.804], [0.8, 9.609, 9.787], [0.138, 5.9, 6.195], [1.889, 1.726, 8.266], [2.172, 3.754, 12.78], [4.656, 7.613, 8.376], [0.714, 4.506, 12.691], [10.325, 4.898, 11.389], [7.754, 3.702, 9.689], [2.177, 0.62, 5.59], [10.296, 10.442, 8.872], [6.767, 3.216, 12.223], [0.981, 8.446, 16.458], [6.688, 0.804, 11.198], [8.821, 9.131, 5.513], [3.919, 3.954, 5.942], [5.776, 3.847, 7.99], [0.394, 7.495, 5.845], [2.238, 0.575, 7.198], [6.264, 9.827, 5.33], [5.867, 1.855, 12.157], [7.304, 8.705, 5.958], [3.147, 1.512, 11.101], [0.659, 5.586, 9.301], [6.89, 9.388, 14.058], [8.801, 0.065, 9.574], [6.3, 5.871, 9.781], [4.545, 2.282, 11.375], [2.924, 6.117, 11.071], [7.601, 5.665, 6.04], [6.919, 4.729, 8.794], [8.289, 0.563, 11.02], [4.328, 6.866, 10.969], [7.612, 5.646, 7.663], [10.357, 6.339, 10.564], [9.173, 5.46, 5.594], [8.74, 0.548, 14.746], [2.057, 3.175, 7.581], [10.387, 9.056, 6.001], [9.566, 8.678, 14.212], [5.102, 0.3, 5.986], [2.81, 2.354, 15.527], [5.566, 8.991, 8.336], [2.241, 5.918, 9.594], [8.452, 9.759, 13.784], [8.047, 3.384, 11.252], [7.103, 7.134, 5.503], [3.942, 7.846, 13.732], [1.957, 2.213, 5.168], [2.349, 7.625, 13.48], [1.336, 4.87, 5.684], [2.692, 0.86, 14.922], [6.288, 1.873, 18.172], [2.05, 2.337, 12.008], [0.366, 4.114, 10.024], [2.848, 1.678, 9.533], [8.755, 10.055, 12.197], [4.65, 3.272, 18.321], [4.185, 2.55, 16.403], [8.001, 9.912, 19.863], [1.015, 7.454, 22.28], [8.038, 4.638, 19.854], [9.737, 4.458, 17.919], [8.014, 6.089, 23.756], [9.765, 4.79, 23.385], [4.517, 2.205, 22.283], [4.517, 6.086, 23.752], [9.748, 5.798, 19.664], [8.832, 4.625, 11.887], [0.858, 3.249, 18.311], [8.008, 8.418, 18.357], [6.263, 10.038, 23.382], [6.268, 4.793, 23.383], [8.067, 7.176, 20.12], [6.286, 0.513, 19.668], [6.263, 8.566, 21.99], [0.941, 4.642, 19.87], [1.014, 2.204, 22.284], [0.994, 7.16, 20.153], [1.014, 8.894, 23.805], [8.013, 0.836, 23.759], [4.567, 8.45, 18.476], [9.736, 0.518, 19.666], [9.763, 10.04, 23.383], [2.766, 3.315, 21.998], [9.765, 3.316, 21.997], [8.012, 8.895, 23.802], [4.518, 3.646, 23.809], [1.234, 1.927, 19.882], [0.974, 9.894, 20.04], [4.487, 7.16, 20.154], [4.318, 1.929, 19.885], [4.511, 0.836, 23.755], [9.765, 8.565, 21.993], [2.765, 8.567, 21.993], [1.684, 6.493, 14.461], [8.014, 7.454, 22.278], [2.764, 5.661, 19.726], [9.812, 9.716, 18.086], [4.514, 7.454, 22.278], [2.766, 4.79, 23.385], [9.719, 1.922, 18.23], [1.016, 6.085, 23.753], [6.26, 9.752, 17.998], [6.288, 5.783, 19.689], [6.267, 7.195, 18.304], [6.282, 4.435, 18.021], [1.0, 8.48, 18.518], [5.596, 1.349, 13.671], [8.016, 3.647, 23.809], [7.982, 1.943, 20.124], [9.762, 6.037, 21.797], [7.959, 8.1, 16.389], [8.015, 2.203, 22.284], [4.578, 9.89, 19.996], [1.014, 3.643, 23.812], [2.757, 0.788, 21.798], [4.566, 4.645, 19.896], [2.765, 6.039, 21.798], [9.76, 0.787, 21.799], [2.77, 0.42, 19.79], [4.514, 8.894, 23.806], [6.262, 0.788, 21.798], [8.023, 3.176, 18.386], [7.831, 2.655, 16.32], [1.012, 0.835, 23.757], [6.266, 6.038, 21.795], [6.268, 3.316, 21.995], [2.763, 10.041, 23.383], [6.541, 0.826, 15.83], [1.618, 9.084, 13.657], [4.108, 10.092, 13.509], [7.848, 4.204, 15.129], [4.572, 8.203, 16.465], [2.018, 7.119, 11.969], [9.8, 7.146, 18.152], [6.16, 7.437, 14.983], [1.488, 2.412, 16.525], [2.752, 9.712, 18.195], [2.754, 7.082, 18.291], [7.924, 6.006, 14.396], [9.841, 6.904, 15.611], [5.992, 8.731, 9.932], [0.98, 9.522, 11.738], [2.765, 4.16, 18.192], [0.533, 10.448, 15.518], [2.882, 6.881, 16.114]]}, "run_times": ["melt and quench of 2 cells with the learned potential PET-MAD, 64 runs (162 atoms): 2,483 to 5,645 s each on 4 vCPUs (AMD EPYC, Intel Xeon).", "r²SCAN relaxation, 117 runs (162 atoms): 129 to 1,489 s each on 16 vCPUs (AMD EPYC, Intel Xeon).", "HSE06 single point, 3 runs (162 atoms): 426 to 849 s each on 16 vCPUs (AMD EPYC, Intel Xeon)."]}